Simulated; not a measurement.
{"formula": "Na3Sr7Pt2", "space_group": "Cmmm", "property": "relaxed structure and formation energy", "method": {"name": "r²SCAN", "program": "our DFT code", "known_error": "On alloys and other crystals with few anions or none in our tests, it missed measured formation enthalpies by 0.05 eV per atom and volumes by 1.5% on average. Its competing phases and elements may have used any of our builds. Put on one zero, their energies agreed within 0.13 meV per atom in nine of ten, but about one magnetic run in fifty ended in another state."}, "notes": ["A learned potential took the relaxation's first steps, and DFT finished it. No distortion of lower symmetry was looked for, except any that an order of spins or orbitals brings, so the crystal may be unstable against one.", "The values with spin–orbit coupling rest on a further run, with no atom moved. All the others leave it out. In our tests on six compounds, our DFT code and VASP differed by 0.01 eV per atom on average in the coupling's effect on the formation energy.", "The hull is built from a list of measured and predicted phases of these elements, in the same method. Most of those were relaxed by a learned potential and then loosely by DFT, which in a few left the potential's cell as it was.", "In our tests the cohesive energies of 22 transition metals missed by 0.4 eV per atom on average, and a compound carries its elements' errors in proportion.", "The states at the Fermi level are averaged over about 0.1 eV.", "A label such as Na1 counts that element's sites, in the structure's order.", "The formation energy is relative to bcc Na, fcc Sr (ferromagnetic in r²SCAN, unlike the real metal; the moments lower that metal by about 8 meV per Sr atom) and fcc Pt.", "Our list of phases has no other structure of this formula, so none was compared."], "structure": {"cell": {"a": 5.979, "b": 29.781, "c": 5.981}, "sites": [["Na", "2a", 0, 0, 0], ["Na", "4i", 0, 0.2041, 0], ["Sr", "2c", 0.5, 0, 0.5], ["Sr", "4i", 0, 0.3993, 0], ["Sr", "4j", 0, 0.102, 0.5], ["Sr", "4j", 0, 0.3004, 0.5], ["Pt", "4j", 0, 0.3991, 0.5]], "relaxed_in": "r²SCAN", "before_relaxation": {"source": "a calculated one from the Alexandria database", "space_group": "Cmmm", "cell": {"a": 5.99, "b": 29.704, "c": 5.973}, "sites": [["Na", "2a", 0, 0, 0], ["Na", "4i", 0, 0.2038, 0], ["Sr", "2c", 0.5, 0, 0.5], ["Sr", "4i", 0, 0.3987, 0], ["Sr", "4j", 0, 0.1032, 0.5], ["Sr", "4j", 0, 0.299, 0.5], ["Pt", "4j", 0, 0.3984, 0.5]]}}, "values": {"formation_energy_eV_per_atom": -0.378, "energy_above_hull_meV_per_atom": 10, "cohesive_energy_eV_per_atom": 2.64, "band_gap_eV": 0.0, "states_at_fermi_level_per_eV_per_atom": 0.47, "unenhanced_sommerfeld_coefficient_mJ_per_K2_per_mol_of_atoms": 1.11, "density_g_per_cm3": 3.34, "volume_Å3_per_atom": 44.38, "magnetic_order": "none", "formation_energy_with_spin_orbit_eV_per_atom": -0.356, "band_gap_with_spin_orbit_eV": 0.0, "states_at_fermi_level_with_spin_orbit_per_eV_per_atom": 0.48, "dimensions_of_bonding": 3, "is_polar": false, "nearest_neighbours_Å": {"Sr–Pt": 2.94, "Na–Na": 4.05, "Na–Sr": 4.14}, "neighbours": {"Na1": "12 Sr (8 at 4.23 and 4 at 4.26 Å) [cuboctahedron]", "Na2": "2 Na at 4.05 Å and 10 Sr at 4.14 to 4.29 Å [cuboctahedron]", "Sr1, Sr2 and Sr3": "2 Pt at 2.99 to 3.00 Å (179 to 180° apart), 4 Na at 4.23 to 4.29 Å and 8 Sr at 4.17 to 4.26 Å", "Sr4": "1 Pt at 2.94 Å, 6 Na (2 at 4.14 and 4 at 4.23 Å) and 6 Sr (2 at 4.17, 2 at 4.20 and 2 at 4.23 Å)", "Pt": "6 Sr (1 at 2.94, 4 at 2.99 and 1 at 3.00 Å) [octahedron]"}, "lowest_mixture_of_other_formulas": [{"formula": "NaSr3Pt", "space_group": "Pm-3m", "share_of_atoms": 0.694, "formation_energy_eV_per_atom": -0.462, "structure_is_from": "OQMD"}, {"formula": "Sr6Pt", "space_group": "Pnma", "share_of_atoms": 0.194, "formation_energy_eV_per_atom": -0.349, "structure_is_from": "Alexandria"}, {"formula": "Na", "share_of_atoms": 0.111}], "energy_above_that_mixture_meV_per_atom": 10}, "notes_on_the_results": {"notes": ["The relaxed crystal is itself among the listed phases, one from Alexandria.", "No moments survive from a start with parallel spins."]}, "run_times": {"relaxation_and_ground_state": ["The learned potential PET-MAD, first guess at the structure, which DFT may not use (12 atoms): 9 s on 4 vCPUs (Intel Xeon).", "Our DFT code, r²SCAN single point, 3 runs (12 atoms): from 20 s (60 k-points, light settings) to 89 s (20 k-points, spin-polarised) on 4 vCPUs (Intel Xeon), summing to 2.7 min.", "Our DFT code, r²SCAN relaxation, 2 runs (12 atoms): 15 s (243 k-points, 3 steps) and 31 s (80 k-points, 5 steps) on 16 vCPUs (Intel Xeon).", "Our DFT code, r²SCAN single point with band energies (12 atoms, 80 k-points, bands at 99 k-points): 22 s on 16 vCPUs (Intel Xeon).", "Our DFT code, r²SCAN single point with density of states (12 atoms, 60 k-points, 480-point k-mesh for the density of states): 20 s on 16 vCPUs (Intel Xeon).", "Our DFT code, r²SCAN+SOC single point with density of states (12 atoms, 60 k-points, 480-point k-mesh for the density of states): 61 s on 16 vCPUs (Intel Xeon).", "Together these used 51 vCPU-minutes."]}}